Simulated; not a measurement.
{"formula": "TlCu3Se2", "space_group": "C2/m", "property": "elastic stiffness", "method": {"name": "r²SCAN, from the stresses under strains of about 1% with the atoms relaxed, at 0 K", "program": "dft", "known_error": "In our tests of r²SCAN on semiconductors and insulators without moments, the bulk modulus was typically 6% from the measured one (167 crystals), and the shear modulus 4%, mostly too high (57). The strained cells have tetrahedra with Blöchl's correction."}, "notes": ["The constants are the independent ones, in Voigt's notation, with x along a and y in the plane of a and b.", "The first three moduli are a polycrystal's, as Hill's means of Reuss's and Voigt's bounds, and they give the sound speeds and the Debye temperature. The hydrostatic bulk modulus is a single crystal's, in the limit of zero pressure. The minimum conductivity is Cahill's estimate of what vibrations alone would carry in the same solid fully disordered, at high temperature, and isn't the crystal's.", "An elastically stable crystal can still have unstable vibrations.", "The values leave out spin–orbit coupling.", "The remaining notes are on the crystal's structure and ground state.", "The ground state's two gaps alone don't show whether spin–orbit coupling has inverted the bands.", "r²SCAN puts Cu's and Ag's filled d levels too high, so such a compound's gap is typically 0.6 to 1.1 eV too narrow, and can close.", "With spin–orbit coupling a gap in r²SCAN is usually too narrow, unless the bands are inverted, so it needn't be nearer the real one than the gap without."], "values": {"bulk_modulus_GPa": 45.3, "shear_modulus_GPa": 16.3, "young_modulus_GPa": 43.7, "poisson_ratio": 0.34, "elastically_stable": true, "elastic_constants_GPa": {"C11": 83.7, "C12": 23.0, "C13": 37.6, "C22": 89.0, "C23": 30.7, "C33": 56.8, "C44": 12.1, "C55": 16.8, "C66": 14.6, "C15": -5.4, "C25": 2.8, "C35": 0.7, "C46": 4.7}, "density_g_per_cm3": 7.78, "hydrostatic_bulk_modulus_GPa": 44.9, "bulk_modulus_bounds_GPa": [44.9, 45.8], "shear_modulus_bounds_GPa": [14.7, 17.9], "universal_anisotropy_index": 1.1, "bulk_over_shear_modulus": 2.78, "young_moduli_along_x_y_z_GPa": [56.6, 71.8, 34.6], "linear_compressibilities_along_x_y_z_per_TPa": [5.5, 6.13, 10.6], "longitudinal_sound_speed_km_per_s": 2.94, "transverse_sound_speed_km_per_s": 1.45, "mean_sound_speed_km_per_s": 1.63, "debye_temperature_K": 179, "minimum_lattice_thermal_conductivity_W_per_m_K": 0.45}, "structure": {"cell": {"a": 14.901, "b": 3.908, "c": 8.649, "beta": 110.33}, "sites": [["Tl", "4i", 0.1386, 0, 0.0481], ["Cu", "4i", 0.057, 0, 0.4111], ["Cu", "4i", 0.3127, 0, 0.5472], ["Cu", "4i", 0.4195, 0, 0.3754], ["Se", "4i", 0.1925, 0, 0.674], ["Se", "4i", 0.4732, 0, 0.774]], "relaxed_in": "r²SCAN", "starting_structure": "a calculated one from the Materials Project"}, "ground_state": {"method": "r²SCAN", "program": "dft", "energy_above_hull_meV_per_atom": 20, "magnetic_order": "none"}, "run_times": {"this_property": ["r²SCAN relaxation in a fixed cell for the elastic constants, 9 runs (12 atoms, 1,575 k-points): from 46 s (1 step) to 2.8 min (5 steps) on 16 vCPUs (AMD EPYC), summing to 15 min.", "r²SCAN single point for the elastic constants (12 atoms, 1,575 k-points): 43 s on 16 vCPUs (AMD EPYC).", "Together these used 4.1 vCPU-hours."]}}